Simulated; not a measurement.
{"formula": "Ba2PmPaAs4", "space_group": "P2/m", "property": "effective masses", "method": {"name": "r²SCAN+rVV10 without spin–orbit coupling or phonons, as the bare bands' conductivity masses, averaged over each edge's carriers at 300 K", "program": "Our DFT code and BoltzTraP2 26.3.1", "known_error": "We have no test on f bands, whose masses depend strongly on the functional."}, "notes": ["A carrier's mass is the harmonic mean over directions.", "The distance to the next band is the least at one k-point, among the states within 0.1 eV of the edge.", "Real 4f levels, which are left out, can lie within the gap, and then take the place of a band edge.", "In reality an actinide's 5f bands are much changed by spin–orbit coupling and by correlation, which are left out, so the figures for any edge that is made of them are only a rough guide.", "Coordinates of k are in the reciprocal axes of the conventional cell.", "The remaining notes are on the crystal's structure and ground state.", "Few compounds of Pa have been made, so a missing competing phase is likelier than usual.", "Pm is calculated as trivalent, with its 4f electrons held in the core, so their moment and levels are left out. Its PAW file is pslibrary's, regenerated with an added f projector that was set by agreement with VASP.", "Spin–orbit coupling, which is left out, splits the 5f bands of protactinium, and may change the band gap markedly."], "caution": "Some of these results are doubtful; see the notes after them.", "values": {"electron_mass_mₑ": 0.36, "electron_masses_by_direction_mₑ": {"at 3° from [101]": 0.27, "along b": 0.28, "at 6° from [10−1]": 0.95}, "electron_density_of_states_mass_mₑ": 0.48, "effective_density_of_conduction_states_at_300_K_per_cm3": 8.5e+18, "conduction_bottom_at": "Γ", "distance_to_the_next_conduction_band_eV": 0.05, "hole_mass_mₑ": 0.36, "hole_masses_by_direction_mₑ": {"at 12° from [101]": 0.21, "along b": 0.41, "at 9° from [10−1]": 0.88}, "hole_density_of_states_mass_mₑ": 0.4, "effective_density_of_valence_states_at_300_K_per_cm3": 6.3e+18, "valence_top_at": "zone-boundary point k = (0.5, 0, −0.5)", "distance_to_the_next_valence_band_eV": 0.26}, "structure": {"cell": {"a": 7.479, "b": 4.355, "c": 7.861, "beta": 108.57}, "sites": [["Ba", "1a", 0, 0, 0], ["Ba", "1e", 0.5, 0.5, 0], ["Pm", "1f", 0, 0.5, 0.5], ["Pa", "1g", 0.5, 0, 0.5], ["As", "2m", 0.252, 0, 0.7099], ["As", "2n", 0.2762, 0.5, 0.2946]], "relaxed_in": "r²SCAN+rVV10", "starting_structure": "a calculated one from the Alexandria database"}, "ground_state": {"method": "r²SCAN+rVV10", "program": "our DFT code", "energy_above_hull_meV_per_atom": 5, "magnetic_order_without_4f_moments": "none"}, "notes_on_the_results": {"notes": ["Spin–orbit coupling, which is left out, may take much of so narrow a gap or invert it, which would make these masses false.", "The remaining notes are on the crystal's structure and ground state.", "A further run in VASP shows that spin–orbit coupling may open, close or invert a gap in the ground state.", "In r²SCAN+rVV10, a gap as narrow as this crystal's is often half the real one, or less."]}, "run_times": {"this_property": ["Our DFT code, r²SCAN+rVV10 single point with band energies, 5 runs (8 atoms, 96 k-points): from 10 s (bands at 257 k-points) to 44 s (bands at 320 k-points) on 16 vCPUs, summing to 2.0 min.", "BoltzTraP2, band interpolation and Boltzmann transport (8 atoms, 5 bands, 572 irreducible k-points): 8 s on 4 vCPUs (AMD EPYC).", "Together these used 32 vCPU-minutes."]}}